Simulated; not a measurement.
{"formula": "Rb2LiLaBr6", "space_group": "P2_1/c", "property": "refractive index and optical absorption", "method": {"name": "r²SCAN+rVV10 by independent particles, moved to HSE06's gap, without excitons, local fields, phonons or spin–orbit coupling", "program": "dft", "known_error": "In our tests on 54 crystals with direct gaps over 1.2 eV, it missed the refractive index measured below the gap by 3% on average, while Abbe numbers were about a quarter too high, and absorption near the edge was often only half the measured."}, "notes": ["r²SCAN+rVV10 misplaces the f levels of La, so the transitions from or to them are unreliable.", "The onsets rest on HSE06's gap, which is too narrow in such halides, and leave out excitons, which lower a real edge and so take back part of that error. In our tests on five, that gap lay from 1.5 eV under the measured edge of absorption to 0.3 above it.", "Coordinates of k are in the reciprocal axes of the conventional cell.", "The remaining notes are on the crystal's structure and ground state.", "The gap of a halide in r²SCAN+rVV10 is typically 25 to 35% too narrow, by our tests."], "caution": "Some of these results are doubtful; see the notes after them.", "structure": {"cell": {"a": 7.655, "b": 7.95, "c": 13.359, "beta": 124.43}, "sites": [["Rb", "4e", 0.229, 0.0639, 0.7484], ["Li", "2a", 0, 0, 0], ["La", "2d", 0.5, 0, 0.5], ["Br", "4e", 0.1513, 0.2091, 0.4601], ["Br", "4e", 0.256, 0.6948, 0.4627], ["Br", "4e", 0.3161, 0.0105, 0.2401]], "relaxed_in": "r²SCAN+rVV10", "starting_structure": "a calculated one from the Alexandria database"}, "values": {"refractive_index_at_long_wavelengths": 1.75, "electronic_permittivity": 3.06, "refractive_index_at_589_nm": 1.78, "birefringence_at_long_wavelengths": 0.005, "birefringence_at_589_nm": 0.006, "abbe_number": 35, "onset_of_direct_absorption_at_1_per_μm_eV": 5.73, "onset_above_band_gap_eV": 0.08, "onset_of_direct_absorption_at_10_per_μm_eV": 5.81, "direct_absorption_at_589_nm_per_μm": 0, "efficiency_of_an_ideal_solar_cell_0.5_μm_thick_by_direct_absorption_percent": 0.0}, "ground_state": {"method": "r²SCAN+rVV10", "program": "dft", "energy_above_hull_meV_per_atom": 43, "magnetic_order": "none"}, "notes_on_the_results": {"notes": ["Every transition is moved up by 1.12 eV, which makes the least direct gap 5.67 eV, as in HSE06. That is also its band gap, to within 0.02 eV.", "The transition across r²SCAN+rVV10's least direct gap, at a point near k = (0.31, 0.3, −0.29), is forbidden or nearly so: its Kane energy 2|p|²/m is under 0.01 eV. The first transition at that point whose mean Kane energy is 1 eV or more lies 0.70 eV higher.", "The polarisations' onsets lie close together: their spread, from where one reaches 1 per μm to where all do, is 0.01 eV.", "Up to 13 eV, the mean ε₂, smoothed by 0.1 eV, has peaks of 4.9 at 6.5 eV and 4.9 at 9.2 eV.", "Spin–orbit coupling, which is left out, narrows the least direct gap by 0.13 eV, and may move the onsets by as much."]}, "run_times": {"this_property": ["HSE06 single point with band energies (20 atoms, 8 k-points, bands at 5 k-points): 55 s on 16 vCPUs (Intel Xeon).", "r²SCAN+rVV10 single point with independent-particle optics (20 atoms, 24 k-points, 12-point k-mesh for the optics, 213 bands, k·p interpolation between the k-points): 3.0 min on 4 vCPUs (Intel Xeon).", "r²SCAN+rVV10 single point with independent-particle optics (20 atoms, 24 k-points, 1 k-point for the optics, 86 empty bands): 29 s on 16 vCPUs (Intel Xeon).", "Together these used 34 vCPU-minutes."]}}